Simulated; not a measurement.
{"formula": "LiTl3Mn2Cl9", "space_group": "P-3m1", "property": "Bader charges", "method": {"name": "r²SCAN+U (U = 1.7 eV on Mn), with Bader's analysis of the density", "program": "our DFT code", "known_error": "In our tests on over 100 crystals, our DFT code's and VASP's mean charges of an element differed by 0.01 e in the median, and by about 0.3 e at most, in perchlorates, where our DFT code's match a calculation with all the electrons."}, "notes": ["A Bader charge is not an oxidation state: in a salt it's usually smaller, and in an alloy it also counts how the atoms share the space.", "Our own script averages the atoms' charges, and gives any maximum of the density on a bond between two like atoms of a non-metal or metalloid to those atoms.", "Electrons between the atoms, as in an electride, count as an atom's unless the density has a maximum there.", "The values leave out spin–orbit coupling.", "The remaining notes are on the crystal's structure and ground state.", "r²SCAN+U can choose the wrong magnetic order, or give one to a crystal that really has none."], "caution": "The crystal's structure or ground state is in some doubt; see the notes after the results.", "structure": {"cell": {"a": 7.001, "c": 8.614}, "sites": [["Li", "1a", 0, 0, 0], ["Tl", "1b", 0, 0, 0.5], ["Tl", "2d", "1/3", "2/3", 0.1468], ["Mn", "2d", "1/3", "2/3", 0.6714], ["Cl", "3f", 0.5, 0, 0.5], ["Cl", "6i", 0.1685, 0.8315, 0.8272]], "relaxed_in": "r²SCAN+U (U = 1.7 eV on Mn)", "starting_structure": "a calculated one from the Alexandria database"}, "values": {"mean_charges_e": {"Li": 0.92, "Tl": 0.81, "Mn": 1.54, "Cl": -0.71}, "mean_basin_volumes_Å3": {"Li": 3.6, "Tl": 30.5, "Mn": 10.1, "Cl": 27.8}}, "ground_state": {"method": "r²SCAN+U", "program": "our DFT code", "energy_above_hull_meV_per_atom": 35, "magnetic_order": "ferromagnetic"}, "notes_on_the_results": {"notes": ["The remaining notes are on the crystal's structure and ground state.", "The ground state's Fermi level lies about 0.3 eV below a gap of about 3.1 eV, with 1 hole between them for every 15 atoms.", "The crystal comes out as a metal with its U, which suits insulators: a U favours moments, and an order of charges or orbitals that would open a gap can be missed."]}, "run_times": {"this_property": ["Our DFT code, r²SCAN+U single point with Bader charges (15 atoms, 288 k-points, spin-polarised): 20 s on 16 vCPUs (AMD EPYC)."]}}